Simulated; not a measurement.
{"formula": "BN", "crystal": "cubic BN", "space_group": "F-43m", "property": "how much a point defect lowers the lattice thermal conductivity", "of": {"defect": "Fe between the atoms", "charge": 2, "unpaired_electrons": 0, "masses_amu": {"Fe": 55.8}, "1e20_per_cm3_as_percent_of_the_atoms": 0.059}, "series": ["Defects between the atoms in cubic BN, at a charge of +2, as scatterers of heat", "Fe between the atoms in cubic BN, at each charge, as a scatterer of heat", "Fe between the atoms in different crystals, at a charge of +2, as a scatterer of heat"], "method": {"programs": "VASP 6.6.1 for the forces, phono3py 4.13 for three-phonon scattering and the Boltzmann equation, FourPhonon 1.3 for four-phonon scattering, and our own scripts for the sum over the three lowest branches, isotope scattering (by Tamura's formula), relaxations, force constants and T-matrix", "steps": ["The defect's spin and starting structure were taken from a separate search of ours in VASP, among several structures. By that search's energies in r²SCAN, set against HSE06's band edges, this is its stable charge for Fermi levels from 0 to 2.64 eV above the valence-band top, in a gap of 5.79 eV.", "It was relaxed in r²SCAN in supercells of 64 and 216 sites, and from r²SCAN's structure in HSE06 and in PBEsol in 64, each at that method's own lattice constants, in a uniform background charge. Since one k-point can distort a defect in the small supercell, r²SCAN relaxed it there with 4 symmetric ones, and the force that one alone then leaves was taken out of the other two methods' relaxations. Its distances and stretching constants are given for the large supercell in r²SCAN, and for the small one in the other two.", "In each of those, force constants were calculated for the guest and its first neighbours, and for any far-moved or spin-bearing atoms and their neighbours, by moves of ±0.02 Å, with symmetry used for equivalent atoms. HSE06 and PBEsol take the change from the small supercell to the large one from r²SCAN. Further out, to about 7 Å, the change in the force constants comes from the defect's strain and the pure crystal's third-order constants.", "Each phonon's rate of scattering is the T-matrix's, which holds to all orders for one defect in an endless crystal (after Mingo and others, 2010). It's averaged over the defect's orientations, multiplied by the concentration, and added to the phonon's other rates. A rate that is given for a frequency is a weighted mean over the phonons within about 12% of it, each scaled to it as the fourth power (or within about 20% and as the square, for the pure crystal's). So near a sharp resonance it can be far from the rate at that very frequency. Mass and bonds interfere, so their separate parts don't add up to the whole. A resonance here is a frequency at which one scattering channel's phase shift rises through an odd multiple of π/2, where that channel scatters as strongly as it can. It may be sharp or very broad, and is counted only if the shift goes on by at least 0.1π before it falls back. The shifts are found with the crystal's spectrum smoothed over about 0.2% of its highest frequency, so a resonance that needs a sharper feature of that spectrum, such as a flat band's edge, isn't counted. In 200 tests on coarser grids of frequencies and wavevectors, 96% gave the same result within 3%. In the others the lowest resonance moved by up to 60%, or was found on only one grid.", "The pure crystal was relaxed in each method, at 0 K and with no thermal expansion. HSE06's was relaxed in r²SCAN with the hybrid's change in the forces and stress added, as found in a supercell of 64 atoms.", "Its harmonic force constants come from moving each atom by ±0.02 Å, in r²SCAN in a supercell of 216 atoms. HSE06's and PBEsol's are those, plus the method's own difference from r²SCAN in 64 atoms. Each supercell has one k-point, away from Γ, and a cutoff of 420 eV. The dipoles' long-range part has VASP's Born charges in PBEsol, and the electronic permittivity in r²SCAN from our DFT code. It's multiplied by 0.97 in HSE06 and 0.83 in PBEsol, as fitted to their distant force constants.", "Its third- and fourth-order constants were fitted to the forces in small, randomly shaken supercells, in r²SCAN and in PBEsol. HSE06 has no fit of its own. It takes r²SCAN's, with the third order multiplied by 1.06, the ratio of the two methods' cubic forces in one shaken supercell.", "The conductivity is the lattice's alone, with three-phonon, four-phonon and natural isotope scattering, and is a mean over directions unless one is named. Relaxation times were summed over a mesh of 29,791 wavevectors, except in the three lowest branches, which our own script summed over 6,000 distinct ones that crowd towards Γ. There the three- and four-phonon rates are interpolated, with the three-phonon ones near Γ calculated on meshes two and four times as fine. For longer waves than were calculated, both are taken to fall as the square of the frequency. What the full solution of the Boltzmann equation adds to the relaxation times' result was taken from a mesh of 9,261 wavevectors, and the tunnelling between branches was added."], "known_error": "This method missed our pass mark against measurements at 300 K. For 11 impurities that give few free carriers, r²SCAN's added thermal resistivity is typically off by a factor of 1.6, either way, where the mark was 1.5. The worst three are off by 2.5 to 3, and the conductivity itself typically by 22%. Of 21 pairs of their samples that differ clearly, 15 are in the right order. A twelfth impurity gave no result. No interstitial is in that check. It's much worse for dopants that give free carriers. For five in Si, 3C-SiC and GaN, the measured added resistivity is typically four times r²SCAN's, and can be far more, probably because the carriers' own scattering is left out. So these values aren't those of a crystal with that many free carriers. The change in the force constants is cut off beyond the nearest atoms, in every method alike. Against r²SCAN's own forces for a frozen sound wave, on ten dopants, that put the bonds' part of the scattering off by about 10% in the middle of the acoustic band, and by a typical factor of 1.5 (2.7 at worst) at the lowest frequencies tested, either way. Against published calculations of 12 defects, r²SCAN's added resistivity is within 40% for nine. For three shallow dopants it's about two to four times smaller than theirs, which we haven't explained."}, "results": {"r²SCAN": {"mean_conductivity_at_300_K_without_free_carriers_W_per_m_K": {"pure": 788, "1e17 per cm³": 782, "1e18 per cm³": 736, "1e19 per cm³": 515, "1e20 per cm³": 182, "1e21 per cm³": 43.8}, "defects_per_cm3_that_lower_it_by": {"a tenth": 1.6e+18, "half": 2.2e+19}, "with_1e20_defects_per_cm3": {"fall_at_300_K_percent": 77, "added_thermal_resistivity_at_300_K_m_K_per_kW": 4.2, "conductivity_at_300_K_with_part_of_the_scattering_W_per_m_K": {"the change of the bonds alone, as if the guest had no mass": 212}, "other_conductivities_W_per_m_K": {"at 200 K": {"pure": 1530, "with_defects": 219}, "at 400 K": {"pure": 588, "with_defects": 181}, "at 600 K": {"pure": 414, "with_defects": 173}, "with boundaries that limit free paths to 20 nm, at 300 K": {"pure": 67.5, "with_defects": 47.5}, "with boundaries that limit free paths to 100 nm, at 300 K": {"pure": 216, "with_defects": 92.5}, "with boundaries that limit free paths to 1000 nm, at 300 K": {"pure": 535, "with_defects": 128}}, "below_which_half_of_the_heat_is_carried_by_relaxation_times_at_300_K": {"frequency_THz": {"pure": 11}, "free_path_nm": {"pure": 270}}, "mean_scattering_rates_of_phonons_at_300_K_per_ns": {"3 THz": {"in_the_pure_crystal": 5.4}, "4 THz": {"in_the_pure_crystal": 9.0}, "6 THz": {"in_the_pure_crystal": 19}, "8 THz": {"in_the_pure_crystal": 27}, "16 THz": {"in_the_pure_crystal": 69}}}, "lowest_resonance": {"frequency_THz": 4.6}, "the_guest's_neighbours": [{"to": "1 B", "distance_Å": 1.82, "stretching_constant_eV_per_Å2": 17.4}, {"to": "3 B", "distance_Å": 1.83, "stretching_constant_eV_per_Å2": 16.0}, {"to": "3 N", "distance_Å": 1.89, "stretching_constant_eV_per_Å2": 17.7}, {"to": "3 N", "distance_Å": 1.93, "stretching_constant_eV_per_Å2": 15.2}], "principal_stiffnesses_against_moving_that_atom_alone_eV_per_Å2": {"Fe": [56.2, 56.2, 58.8]}}, "HSE06": {"mean_conductivity_at_300_K_without_free_carriers_W_per_m_K": {"pure": 879, "1e17 per cm³": 869, "1e18 per cm³": 811, "1e19 per cm³": 567, "1e20 per cm³": 193, "1e21 per cm³": 40.6}, "defects_per_cm3_that_lower_it_by": {"a tenth": 1.4e+18, "half": 2.1e+19}, "with_1e20_defects_per_cm3": {"fall_at_300_K_percent": 78, "added_thermal_resistivity_at_300_K_m_K_per_kW": 4.0, "conductivity_at_300_K_with_part_of_the_scattering_W_per_m_K": {"the change of the bonds alone, as if the guest had no mass": 236}, "other_conductivities_W_per_m_K": {"at 200 K": {"pure": 1720, "with_defects": 203}, "at 400 K": {"pure": 651, "with_defects": 198}, "at 600 K": {"pure": 460, "with_defects": 192}, "with boundaries that limit free paths to 20 nm, at 300 K": {"pure": 69.4, "with_defects": 50.0}, "with boundaries that limit free paths to 100 nm, at 300 K": {"pure": 226, "with_defects": 102}, "with boundaries that limit free paths to 1000 nm, at 300 K": {"pure": 579, "with_defects": 144}}, "below_which_half_of_the_heat_is_carried_by_relaxation_times_at_300_K": {"frequency_THz": {"pure": 11}, "free_path_nm": {"pure": 310}}, "mean_scattering_rates_of_phonons_at_300_K_per_ns": {"3 THz": {"in_the_pure_crystal": 4.7}, "4 THz": {"in_the_pure_crystal": 8.4}, "6 THz": {"in_the_pure_crystal": 16}, "8 THz": {"in_the_pure_crystal": 23}, "12 THz": {"in_the_pure_crystal": 35}, "16 THz": {"in_the_pure_crystal": 65}}}, "lowest_resonance": {"frequency_THz": 3.4}, "the_guest's_neighbours": [{"to": "4 B", "distance_Å": 1.8, "stretching_constant_eV_per_Å2": 18.6}, {"to": "3 N", "distance_Å": 1.88, "stretching_constant_eV_per_Å2": 19.7}, {"to": "3 N", "distance_Å": 1.9, "stretching_constant_eV_per_Å2": 17.9}], "principal_stiffnesses_against_moving_that_atom_alone_eV_per_Å2": {"Fe": [61.3, 61.3, 62.9]}}, "PBEsol": {"mean_conductivity_at_300_K_without_free_carriers_W_per_m_K": {"pure": 844, "1e17 per cm³": 835, "1e18 per cm³": 780, "1e19 per cm³": 527, "1e20 per cm³": 160, "1e21 per cm³": 26.8}, "defects_per_cm3_that_lower_it_by": {"a tenth": 1.4e+18, "half": 1.8e+19}, "with_1e20_defects_per_cm3": {"fall_at_300_K_percent": 81, "added_thermal_resistivity_at_300_K_m_K_per_kW": 5.1, "conductivity_at_300_K_with_part_of_the_scattering_W_per_m_K": {"the change of the bonds alone, as if the guest had no mass": 187}, "other_conductivities_W_per_m_K": {"at 200 K": {"pure": 1640, "with_defects": 134}, "at 400 K": {"pure": 626, "with_defects": 174}, "at 600 K": {"pure": 436, "with_defects": 174}, "with boundaries that limit free paths to 20 nm, at 300 K": {"pure": 69.5, "with_defects": 49.2}, "with boundaries that limit free paths to 100 nm, at 300 K": {"pure": 225, "with_defects": 97.2}, "with boundaries that limit free paths to 1000 nm, at 300 K": {"pure": 566, "with_defects": 132}}, "below_which_half_of_the_heat_is_carried_by_relaxation_times_at_300_K": {"frequency_THz": {"pure": 11}, "free_path_nm": {"pure": 290}}, "mean_scattering_rates_of_phonons_at_300_K_per_ns": {"3 THz": {"in_the_pure_crystal": 5.2}, "4 THz": {"in_the_pure_crystal": 9.2}, "6 THz": {"in_the_pure_crystal": 17}, "8 THz": {"in_the_pure_crystal": 23}, "16 THz": {"in_the_pure_crystal": 69}}}, "lowest_resonance": {"frequency_THz": 2.0}, "the_guest's_neighbours": [{"to": "4 B", "distance_Å": 1.81, "stretching_constant_eV_per_Å2": 17.7}, {"to": "3 N", "distance_Å": 1.88, "stretching_constant_eV_per_Å2": 17.8}, {"to": "3 N", "distance_Å": 1.92, "stretching_constant_eV_per_Å2": 15.3}], "principal_stiffnesses_against_moving_that_atom_alone_eV_per_Å2": {"Fe": [56.4, 56.4, 58.8]}}}, "structure": {"host": {"cell_in_Å": {"r²SCAN": {"a": 3.613}, "HSE06": {"a": 3.597}, "PBEsol": {"a": 3.607}}, "sites_in_r²SCAN": [["B", "4a", 0.0, 0.0, 0.0], ["N", "4c", 0.25, 0.25, 0.25]], "starting_structure": "a measured one from the Crystallography Open Database"}, "the_guest's_place_in_r²SCAN_as_fractions_of_the_cell": [0.238, 0.262, 0.762], "nearby_atoms_in_r²SCAN_in_Å_from_the_guest_with_x_along_a_and_y_in_the_plane_of_a_and_b": [["Fe", 0.0, 0.0, 0.0], ["B", 1.05, -1.05, -1.05], ["B", -1.13, -1.18, 0.83], ["B", 1.18, 0.83, 1.13], ["B", -0.83, 1.13, -1.18], ["N", 0.15, 0.03, 1.88], ["N", -1.89, -0.15, 0.03], ["N", -0.04, 1.89, -0.15], ["N", 0.01, -1.93, -0.05], ["N", 1.93, -0.05, -0.01], ["N", 0.05, -0.01, -1.93]]}, "notes": {"on all the methods": ["These values are for this defect alone, spread at random, with no clusters or precipitates. The higher concentrations may be far more than the crystal can dissolve.", "A charged defect comes with free carriers or with other defects that balance its charge, and their own scattering is left out, as is any heat that carriers conduct. For a shallow dopant, the free carriers can scatter more than the dopant does.", "The charge's pull on the ions is included only within the supercell. In 16 tests in r²SCAN, carrying it on to 11 Å by Coulomb's law typically raised the added resistivity by about 10% (from −4 to +21%), so it's probably a little low here, unless other charges screen that pull. The rates at the lowest frequencies typically rose by half, and at most nearly threefold, while some others fell. In 56 more tests it moved the lowest resonance by over 10% in about a tenth, and at most by a factor of two.", "Spin–orbit coupling is left out.", "In r²SCAN, the added resistivity at 1e20 per cm³ changes by 1.9% without the finest mesh of wavevectors, by relaxation times.", "In the small supercell, one k-point leaves a force of up to 0.23 eV/Å in r²SCAN on the structure that was relaxed with several. So the defect feels its periodic images strongly there, and the other methods' differences from r²SCAN are less sure.", "The pure crystal's own force constants and scattering rates were calculated once beforehand, in 86 core-hours, which the runs below leave out.", "VASP prints its BRMIX warning once in a charged cell's first, rough run, since that starts from neutral atoms' density. That one is harmless."], "on r²SCAN": ["One distortion of the atoms around the defect is nearly unstable, with 4.8% of its stiffness in the pure crystal. Small errors in the force constants then matter much, so these values are rough."], "on HSE06": ["One distortion of the atoms around the defect is nearly unstable, with 2.2% of its stiffness in the pure crystal. Small errors in the force constants then matter much, so these values are rough.", "Left free, it lost some of the symmetry of r²SCAN's structure in the small supercell, but gained only 3 meV by that. The single k-point lacks that symmetry too and is the likely cause, so it was relaxed again with the symmetry held, and that is the structure used."], "on PBEsol": ["An atom beside the defect is held so loosely that it would move by 0.21 Å (root mean square) along its softest direction at 300 K, against 0.04 Å in the pure crystal. Harmonic force constants describe that poorly, so these values are rough."]}, "run_times": ["r²SCAN relaxation in VASP, 2 runs (65 atoms): 265 to 514 s each on 32 vCPUs (AMD EPYC).", "r²SCAN relaxation in VASP, 3 runs (65 to 217 atoms): 41 to 1,588 s each on 16 vCPUs (AMD EPYC, Intel Xeon).", "r²SCAN force constants in VASP, 4 runs (65 to 217 atoms): 408 to 2,547 s each on 16 vCPUs (AMD EPYC).", "the change in the force constants, and the supercell's stability, 4 runs: 1 to 3 s each on 4 vCPUs (AMD EPYC, Intel Xeon).", "the T-matrix, and the Boltzmann equation in phono3py, 3 runs: 259 to 276 s each on 16 vCPUs (Intel Xeon).", "the scattering's phase shifts, for any resonances, 3 runs: 77 to 101 s each on 16 vCPUs (AMD EPYC).", "HSE06 relaxation in VASP, 2 runs (65 atoms): 307 to 576 s each on 16 vCPUs (AMD EPYC).", "HSE06 force constants in VASP (65 atoms): 1,378 s on 16 vCPUs (AMD EPYC).", "PBEsol relaxation in VASP (65 atoms): 60 s on 16 vCPUs (AMD EPYC).", "PBEsol force constants in VASP (65 atoms): 181 s on 16 vCPUs (AMD EPYC)."]}